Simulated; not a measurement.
{"material": "Cmcm ZrTe₅(010) on I4/m Ti₄O₅(100)", "family": "joints between two conductors", "design": {"substrate": "Ti4O5", "film": "ZrTe5", "fit": 1}, "method": "One abrupt interface between two stoichiometric slabs in vacuum, at 0 K, with the film strained to the substrate. Indices are on the axes of each space group's standard setting. Each crystal was relaxed beforehand in r²SCAN+rVV10 in VASP. The learned potential PET-MAD ranked its faces and endings, and with D3 chose the arrangement, and but for magnetic metals and some other magnets set the film's thinning and inner displacements and each slab's far face, which DFT holds as they are. r²SCAN+rVV10 in our DFT code (PAW, 480 eV, dipole correction) relaxed up to 6 Å on each side of the interface, and the same atoms of each slab alone, for up to three pairs of endings. The values are those of the pair with the highest work of separation less the cost of its two cuts, which is the potential's less what the bare slabs gain in DFT.", "check_against_measurements": {"summary": "The works were compared with published values for 30 pairs. The 6 pairs of solid elements, whose values rest on estimated surface energies, were 0.27 J/m² off (root mean square), but the 24 of a metal on a carbide, nitride or boride, mostly measured as liquid drops and then raised by 28% (the median by which the solid metals' calculated surface energies exceed their liquids' measured surface tensions), were 1.3 J/m² too high on average, and their differences hardly beat predicting none (1.15 against 1.26 J/m²). The work functions of 41 faces, nearly all of elements, were 0.31 eV off, and 0.11 eV too low on average. Works between other compounds, and the distance, are unchecked. About a fifth of the library was added after this comparison: most of its magnets, ordered alloys and semimetals, every crystal of over 24 atoms, and those with Pr, Nd or a noble gas.", "properties": {"work of separation": {"bar": "missed, with an error in a change of 1.18 J/m², against a bar of 0.45 and 1.44 for predicting no change", "least_change_taken_as_resolved": "1.45 J/m²"}, "contact potential": {"bar": "missed, with an error in a change of 0.41 eV, against a bar of 0.30 and 0.82 for predicting no change", "least_change_taken_as_resolved": "0.45 eV"}}}, "warnings": ["Nothing tests how far the two crystals would react in time, or whether this interface could be grown. Other faces, endings or oxygen contents can give very different values."], "caution": "Some of these results are doubtful; see the notes after them.", "substrate": {"formula": "Ti4O5", "space_group": "I4/m", "lattice_lengths_A": [6.59, 6.59, 4.143], "face": "(100)", "cells_in_the_ending": 1, "outer_planes_before_relaxing": "TiO, TiO at 0.7 Å, TiO at 1.4 Å, TiO at 2.0 Å", "on_the_relaxed_bare_face": "each element's outermost atom lies at a depth of 0.0 Å for O and 0.4 Å for Ti", "bare_work_function_eV": 2.81}, "film": {"formula": "ZrTe5", "space_group": "Cmcm", "lattice_lengths_A": [4.016, 14.85, 13.684], "face": "(010)", "cells_in_the_ending": 1, "outer_planes_before_relaxing": "Te₂, ZrTe at 1.6 Å, Te₂ at 2.1 Å", "on_the_relaxed_bare_face": "each element's outermost atom lies at a depth of 0.0 Å for Te and 1.6 Å for Zr", "note": "The lattice lengths are the unstrained crystal's, and the bare levels the strained film's.", "bare_work_function_eV": 4.71}, "fit": "1 cell of ZrTe₅(010) on 2 of Ti₄O₅(100), with [100] along [001], in 54.6 Å² and 96 atoms; the film is strained by +3.2% and −3.7% in the plane and −0.1% along its normal", "values": {"work_of_separation_J_per_m2": 1.18, "shortest_distance_across_A": 2.66, "contact_potential_eV": 1.9}, "standard_errors": {"contact_potential_eV": 0.08}, "definitions": {"work_of_separation_J_per_m2": "The energy to part the interface into two relaxed slabs, with the film still strained.", "shortest_distance_across_A": "The shortest distance between an atom of the substrate and one of the film.", "contact_potential_eV": "The film's work function less the substrate's, on the bare faces that join.", "standard_errors": "Rough allowances for tied endings, a field in a slab, charge in r²SCAN's bands or a semimetal's gap on the k-mesh. They aren't statistical, and leave out the method's own error."}, "search": ["the learned potential PET-MAD, with D3's dispersion, relaxed 30 placings of 3 pairs of endings, and has a work of separation of 1.36 J/m² for this one", "Ti₄O₅ ends, before relaxing and in one cell of its face, in TiO, TiO at 0.7 Å, TiO at 1.4 Å, TiO at 2.0 Å", "ZrTe₅ ends, before relaxing and in one cell of its face, in Te₂, ZrTe at 1.6 Å, Te₂ at 2.1 Å"], "other_endings": ["in the same DFT with Ti₄O₅ ending in TiO, TiO at 0.8 Å, O at 1.4 Å, TiO at 2.1 Å, which ranks 0.45 J/m² behind: contact potential +2.11 eV and work of separation 0.84 J/m², with a bare work function of 2.60 eV for Ti₄O₅ and Te–Ti nearest across (its joined cell's furthest atom, of Te, moved 0.80 Å)", "in the same DFT with Ti₄O₅ ending in O, TiO at 0.7 Å, TiO at 1.3 Å, TiO at 2.0 Å, which ranks 0.79 J/m² behind: contact potential +1.20 eV and work of separation 0.42 J/m², with a bare work function of 3.51 eV for Ti₄O₅ and Te–O nearest across (its joined cell's furthest atom, of Te, moved 0.89 Å)"], "bonding": "shortest distance across 2.66 Å (Te–Ti, the film's atom first); contacts within 1.17 times their covalent radii and 0.7 Å of both atoms' shortest: Te–Ti 11.0 per nm² at 2.66–3.38 Å, Zr–Ti 1.8 per nm² at 3.33 Å", "structure": {"cell_A": [[4.143, 0.0, 0.0], [0.0, 13.181, 0.0], [0.0, 0.0, 40.32]], "symbols": "O O Ti O Ti Ti O Ti O O O Ti O Ti Ti O Ti O O O Ti O Ti Ti O Ti O O O Ti O Ti Ti O Ti O O O Ti O Ti Ti O Ti O O O Ti O Ti Ti O Ti O O O Ti O Ti Ti O Ti O O O Ti O Ti Ti O Ti O Te Te Te Zr Te Te Te Te Zr Te Te Te Te Te Te Zr Te Te Te Te Zr Te Te Te", "substrate_atoms": 72, "positions_from_the_learned_potential_A": [[4.13, 12.98, 6.81], [2.07, 4.44, 7.25], [4.14, 4.64, 7.41], [4.14, 2.63, 7.75], [2.07, 2.63, 8.11], [4.14, 0.73, 8.36], [2.07, 0.63, 8.64], [2.07, 5.14, 9.26], [4.14, 5.32, 9.25], [2.07, 3.25, 9.9], [4.14, 1.23, 10.47], [2.07, 1.39, 10.64], [2.08, 6.01, 11.22], [0.0, 5.87, 11.31], [2.07, 4.01, 11.74], [0.0, 3.89, 11.93], [0.0, 1.87, 12.47], [2.07, 2.04, 12.59], [0.0, 0.0, 13.19], [2.07, 4.55, 13.79], [0.02, 4.74, 13.8], [4.08, 2.7, 14.41], [1.98, 2.53, 14.59], [0.07, 0.74, 15.08], [2.14, 0.52, 15.05], [1.92, 5.34, 15.82], [3.99, 5.23, 15.73], [1.98, 3.36, 16.38], [4.01, 1.32, 17.14], [1.92, 1.41, 16.92], [2.12, 6.03, 17.88], [0.07, 5.85, 17.57], [2.0, 4.01, 18.23], [4.1, 4.06, 18.38], [3.95, 2.2, 19.09], [1.92, 2.05, 18.75], [4.13, 6.39, 6.81], [2.07, 11.03, 7.25], [4.14, 11.23, 7.41], [4.14, 9.22, 7.75], [2.07, 9.22, 8.11], [4.14, 7.32, 8.36], [2.07, 7.22, 8.64], [2.07, 11.73, 9.26], [4.14, 11.91, 9.25], [2.07, 9.84, 9.9], [4.14, 7.82, 10.47], [2.07, 7.98, 10.64], [2.08, 12.6, 11.22], [0.0, 12.46, 11.31], [2.07, 10.6, 11.74], [0.0, 10.48, 11.93], [0.0, 8.46, 12.47], [2.07, 8.63, 12.59], [0.0, 6.59, 13.19], [2.07, 11.14, 13.79], [0.02, 11.3, 13.92], [4.12, 9.25, 14.47], [2.03, 9.27, 14.68], [0.12, 7.28, 15.23], [2.19, 7.29, 15.19], [2.02, 11.74, 15.75], [4.11, 11.95, 15.89], [2.04, 9.91, 16.59], [4.1, 7.92, 17.39], [2.0, 7.99, 17.22], [2.0, 12.61, 17.68], [4.07, 12.54, 17.94], [2.03, 10.64, 18.4], [4.1, 10.63, 18.55], [4.11, 8.87, 19.19], [2.04, 8.73, 19.19], [2.13, 10.26, 33.51], [2.14, 7.5, 33.5], [0.07, 2.29, 31.96], [0.06, 8.89, 31.86], [2.13, 4.73, 31.35], [2.14, 13.03, 31.36], [0.07, 6.46, 30.2], [0.06, 11.31, 30.2], [2.15, 2.29, 29.73], [2.14, 8.89, 29.61], [0.07, 0.92, 28.09], [0.07, 3.66, 28.09], [0.07, 10.26, 26.04], [0.08, 7.51, 26.05], [2.16, 2.4, 24.63], [2.14, 8.92, 24.42], [0.13, 4.81, 23.95], [0.06, 13.08, 24.2], [2.17, 6.53, 22.78], [2.12, 11.43, 22.97], [0.09, 2.23, 22.49], [0.05, 9.05, 22.06], [0.01, 13.15, 20.56], [2.2, 3.68, 21.05]], "relaxed_positions_A": [[4.13, 12.98, 6.81], [2.07, 4.44, 7.25], [4.14, 4.64, 7.41], [4.14, 2.63, 7.75], [2.07, 2.63, 8.11], [4.14, 0.73, 8.36], [2.07, 0.63, 8.64], [2.07, 5.14, 9.26], [4.14, 5.32, 9.25], [2.07, 3.25, 9.9], [4.14, 1.23, 10.47], [2.07, 1.39, 10.64], [2.08, 6.01, 11.22], [0.0, 5.87, 11.31], [2.07, 4.01, 11.74], [0.0, 3.89, 11.93], [0.0, 1.87, 12.47], [2.07, 2.04, 12.59], [0.0, 0.0, 13.19], [2.07, 4.55, 13.79], [0.02, 4.74, 13.79], [4.16, 2.72, 14.39], [2.09, 2.53, 14.59], [-0.02, 0.74, 15.09], [2.05, 0.49, 15.06], [1.98, 5.26, 15.87], [4.05, 5.37, 15.76], [2.1, 3.34, 16.4], [4.16, 1.24, 17.16], [2.09, 1.41, 16.93], [2.25, 5.96, 17.9], [0.21, 5.86, 17.72], [2.08, 3.95, 18.26], [4.2, 4.01, 18.4], [4.13, 2.1, 19.15], [2.06, 1.99, 18.79], [4.13, 6.39, 6.81], [2.07, 11.03, 7.25], [4.14, 11.23, 7.41], [4.14, 9.22, 7.75], [2.07, 9.22, 8.11], [4.14, 7.32, 8.36], [2.07, 7.22, 8.64], [2.07, 11.73, 9.26], [4.14, 11.91, 9.25], [2.07, 9.84, 9.9], [4.14, 7.82, 10.47], [2.07, 7.98, 10.64], [2.08, 12.6, 11.22], [0.0, 12.46, 11.31], [2.07, 10.6, 11.74], [0.0, 10.48, 11.93], [0.0, 8.46, 12.47], [2.07, 8.63, 12.59], [0.0, 6.59, 13.19], [2.07, 11.14, 13.79], [0.01, 11.32, 13.84], [4.06, 9.3, 14.42], [1.97, 9.18, 14.62], [0.09, 7.34, 15.09], [2.14, 7.22, 15.25], [2.05, 11.73, 15.78], [4.13, 11.95, 15.86], [2.06, 9.82, 16.48], [4.06, 7.89, 17.08], [1.98, 7.91, 17.31], [2.1, 12.57, 17.68], [4.19, 12.53, 18.02], [2.1, 10.54, 18.26], [4.16, 10.51, 18.43], [4.26, 8.66, 19.04], [2.17, 8.69, 19.18], [2.25, 10.14, 33.66], [2.25, 7.39, 33.65], [0.19, 2.18, 32.12], [0.18, 8.77, 32.01], [2.25, 4.62, 31.51], [2.25, 12.92, 31.51], [0.18, 6.34, 30.36], [0.18, 11.2, 30.35], [2.26, 2.17, 29.88], [2.25, 8.77, 29.77], [0.19, 0.8, 28.24], [0.19, 3.55, 28.24], [0.18, 10.14, 26.2], [0.19, 7.4, 26.2], [2.27, 2.21, 24.68], [2.26, 8.8, 24.57], [0.23, 4.65, 24.07], [0.16, 12.99, 24.32], [2.28, 6.4, 22.95], [2.24, 11.3, 23.12], [0.2, 2.08, 22.47], [0.18, 8.84, 22.2], [0.12, 13.02, 20.63], [2.3, 3.59, 21.11]], "largest_force_eV_per_A": 0.082}, "notes_on_the_results": {"warnings": ["ZrTe₅ has few states at its Fermi level, which its faces, strain or doping can therefore move, and it's calculated without spin–orbit coupling. On this k-mesh its slab shows a gap of 0.17 eV, within which that level is unsure, and the standard errors allow half of it.", "The joined cell has rearranged, moving an atom of Te in ZrTe₅ by 2.2 Å, and another search could end elsewhere.", "The crystals have begun to react or mix, and the values include that. These atoms have lost at least half of their shortest bonds to their own crystal, and are bonded to the other: 1 Te of ZrTe₅ (from Zr to Ti)."]}, "run_times": ["structure search with the learned potential PET-MAD and D3 (96 atoms): 220 s on 16 vCPUs (Intel Xeon).", "r²SCAN+rVV10 relaxation of a slab in our DFT code, 9 runs (24 to 96 atoms): 93 to 1,219 s each on 16 vCPUs (AMD EPYC, Intel Xeon).", "r²SCAN+rVV10 single point of a slab in our DFT code, 3 runs (96 atoms): 399 to 524 s each on 60 vCPUs (Intel Xeon).", "r²SCAN+rVV10 single point of a slab in our DFT code, 4 runs (24 to 72 atoms): 124 to 443 s each on 16 vCPUs (Intel Xeon)."]}